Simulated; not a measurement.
{"formula": "Y3IrSn", "space_group": "Cmcm", "property": "Mössbauer parameters", "of": {"nucleus": "193Ir"}, "method": {"name": "r²SCAN", "program": "dft", "known_error": "These runs use's own PAW data, which differ from the ground state's."}, "notes": ["Spin–orbit coupling is left out, which can move the gradients at and beside Ir and Sn. In our tests it moved some heavy elements' by next to nothing, and Bi's in Bi₂Se₃ by over half."], "structure": {"cell": {"a": 4.436, "b": 11.89, "c": 10.276}, "sites": [["Y", "4c", 0, 0.078, 0.25], ["Y", "8f", 0, 0.3593, 0.0512], ["Ir", "4a", 0, 0, 0], ["Sn", "4c", 0, 0.7683, 0.25]], "relaxed_in": "r²SCAN", "starting_structure": "a calculated one from the Alexandria database"}, "values": {"sites": {"Ir": {"isomer_shift_mm_per_s": 3.3, "quadrupole_splitting_mm_per_s": 1.97, "Vzz_1e21_V_per_m2": 12.1, "asymmetry": 0.55, "Vzz_axis": "at 12° to its shortest bond (to Y)"}}}, "ground_state": {"method": "r²SCAN", "program": "dft", "energy_above_hull_meV_per_atom": 101, "magnetic_order": "none"}, "notes_on_the_results": {"notes": ["The parameters are for atoms at rest. Velocities are for the γ ray of 73 keV. The splitting has the sign of eQVzz, for the ground level's tabulated quadrupole moment Q of +751 mb (Stone, IAEA, INDC(NDS)-0833, 2021).", "By Löwdin's projections in the DFT code, Ir's d orbitals hold 8.17 electrons, and dxy + dx²−y² − (dxz + dyz)/2 − dz² is +0.02, with z along the axis of Vzz. These counts move charge from anions to cations, so they compare only between sites with like neighbours, and to about 0.03 electron. A positive imbalance makes Vzz more positive, but uneven p orbitals, which aren't counted, often outweigh it.", "The isomer shift is against Ir metal, from the density at the nucleus by a straight line that is fitted to the measured shifts of 7 sites. So few sites make the known error itself unsure, and five of them are complex ions, which we calculated in salts of our own choice."]}, "run_times": {"this_property": ["r²SCAN single point with electric field gradients (10 atoms, 1,470 k-points): 2.4 min on 4 vCPUs (Intel Xeon).", "r²SCAN single point with electric field gradients on a coarser k-mesh as a check (10 atoms, 800 k-points): 81 s on 4 vCPUs (Intel Xeon).", "r²SCAN single point (10 atoms, 384 k-points): 27 s on 4 vCPUs (AMD EPYC).", "Together these used 17 vCPU-minutes."]}}